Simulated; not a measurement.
{"formula": "Pt6Bi2As", "space_group": "C2/m", "property": "electric field gradients and quadrupole couplings", "method": {"name": "r²SCAN", "program": "dft", "known_error": "In our tests on 74 crystals, 83 quadrupole couplings of various elements lay typically 10% from the measured ones, and within 25% four times in five, though small ones can be far off."}, "notes": ["The gradients are for atoms at rest. Vzz is the tensor's principal value of largest size. A coupling is the size of eQVzz/h, for the isotope's tabulated quadrupole moment Q (Stone, IAEA, INDC(NDS)-0833, 2021, and for Bi arXiv:2503.19488). A site's number counts its element's sites in the structure's order. The gradients are calculated with harder PAW data than usual, which can change the gradients at elements other than Bi by about a tenth.", "Spin–orbit coupling is left out, which can move the gradients at and beside Pt and Bi. In our tests it moved some heavy elements' by next to nothing, and Bi's in Bi₂Se₃ by over half."], "caution": "Some of these results are doubtful; see the notes after them.", "values": {"sites": {"Pt1": {"Vzz_1e21_V_per_m2": null}, "Pt2": {"Vzz_1e21_V_per_m2": null}, "Bi": {"Vzz_1e21_V_per_m2": 11.1, "asymmetry": 0.15, "Vzz_axis": "at 75° to its shortest bond (to Pt)", "isotope": "209Bi", "quadrupole_coupling_size_MHz": 113, "highest_NQR_line_MHz": 18.8}, "As": {"Vzz_1e21_V_per_m2": -3.69, "asymmetry": 0.51, "isotope": "75As", "quadrupole_coupling_size_MHz": 27.7, "highest_NQR_line_MHz": 14.5}}}, "structure": {"cell": {"a": 9.846, "b": 5.65, "c": 6.225, "beta": 105.55}, "sites": [["Pt", "4i", 0.1211, 0, 0.6976], ["Pt", "8j", 0.1357, 0.2561, 0.3114], ["Bi", "4i", 0.3609, 0, 0.1617], ["As", "2a", 0, 0, 0]], "relaxed_in": "r²SCAN", "starting_structure": "a calculated one from the Alexandria database"}, "ground_state": {"method": "r²SCAN", "program": "dft", "energy_above_hull_meV_per_atom": 121, "magnetic_order": "none"}, "notes_on_the_results": {"notes": ["In 10²¹ V/m², Vzz comes out as −9.18 (asymmetry 0.75) at Pt1 and −14.6 (asymmetry 0.95) at Pt2. That isn't given as a value, since it's what is left of large parts that cancel, on which our codes have disagreed.", "By Löwdin's projections, Bi's p orbital along the axis of Vzz holds 0.96 electrons, and the two across it 0.94 each on average. These counts move charge from anions to cations, so they compare only between sites with like neighbours, and to about 0.03 electron. In our tests an imbalance of under 0.2 electron followed the gradient poorly.", "At As, a coarser mesh of k-points may change the gradient by up to a quarter, or by 0.04 × 10²¹ V/m² where it is small.", "Where the asymmetry is near 1, Vzz's sign and axis say little."]}, "run_times": {"this_property": ["r²SCAN single point with electric field gradients, 2 runs (9 atoms, 800 eV cutoff): 41 s (1,089 k-points) and 68 s (2,475 k-points) on 16 vCPUs (AMD EPYC).", "r²SCAN single point (9 atoms, 540 k-points): 25 s on 16 vCPUs (Intel Xeon).", "Together these used 36 vCPU-minutes."]}}